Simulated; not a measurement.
{"formula": "Sr3Pt2Sb4", "space_group": "C2/m", "property": "relaxed structure and formation energy", "method": {"name": "r²SCAN+rVV10", "program": "our DFT code"}, "notes": ["A learned potential took the relaxation's first steps, and DFT finished it. No distortion of lower symmetry was looked for, except any that an order of spins or orbitals brings, so the crystal may be unstable against one.", "The values with spin–orbit coupling rest on a further run, with no atom moved. All the others leave it out. In our tests on six compounds, our DFT code and VASP differed by 0.01 eV per atom on average in the coupling's effect on the formation energy.", "The hull is built from a list of measured and predicted phases of these elements, in the same method. Most of those were relaxed by a learned potential and then loosely by DFT, which in a few left the potential's cell as it was.", "In our tests the cohesive energies of 22 transition metals missed by 0.4 eV per atom on average, and a compound carries its elements' errors in proportion.", "The states at the Fermi level are averaged over about 0.1 eV.", "A label such as Sr1 counts that element's sites, in the structure's order.", "The formation energy is relative to fcc Sr (ferromagnetic in r²SCAN+rVV10, unlike the real metal; the moments lower that metal by about 8 meV per Sr atom), fcc Pt and rhombohedral Sb.", "Our list of phases has no other structure of this formula, so none was compared."], "structure": {"cell": {"a": 11.849, "b": 4.764, "c": 9.341, "beta": 110.99}, "sites": [["Sr", "2a", 0, 0, 0], ["Sr", "4i", 0.379, 0, 0.3183], ["Pt", "4i", 0.3269, 0, 0.6688], ["Sb", "4i", 0.1187, 0, 0.4094], ["Sb", "4i", 0.2833, 0, 0.9269]], "relaxed_in": "r²SCAN+rVV10", "before_relaxation": {"source": "a calculated one from the Alexandria database", "space_group": "C2/m", "cell": {"a": 11.855, "b": 4.856, "c": 9.385, "beta": 110.1}, "sites": [["Sr", "2a", 0, 0, 0], ["Sr", "4i", 0.3776, 0, 0.3166], ["Pt", "4i", 0.3294, 0, 0.6676], ["Sb", "4i", 0.1187, 0, 0.4128], ["Sb", "4i", 0.2821, 0, 0.9267]]}}, "values": {"formation_energy_eV_per_atom": -0.913, "energy_above_hull_meV_per_atom": 97, "cohesive_energy_eV_per_atom": 4.16, "band_gap_eV": 0.0, "states_at_fermi_level_per_eV_per_atom": 0.36, "unenhanced_sommerfeld_coefficient_mJ_per_K2_per_mol_of_atoms": 0.85, "density_g_per_cm3": 7.69, "volume_Å3_per_atom": 27.35, "magnetic_order": "none", "formation_energy_with_spin_orbit_eV_per_atom": -0.897, "band_gap_with_spin_orbit_eV": 0.0, "states_at_fermi_level_with_spin_orbit_per_eV_per_atom": 0.37, "dimensions_of_bonding": 3, "is_polar": false, "nearest_neighbours_Å": {"Pt–Sb": 2.64, "Sr–Sb": 3.39}, "neighbours": {"Sr1": "8 Sb (4 at 3.39, 2 at 3.57 and 2 at 3.66 Å) and 4 Pt at 3.86 Å", "Sr2": "8 Sb at 3.39 to 3.57 Å, 4 Pt (3 at 3.44 and 1 at 3.54 Å) and 1 Sr at 3.57 Å", "Pt": "4 Sb (3 at 2.64 and 1 at 2.77 Å), 6 Sr (3 at 3.44, 1 at 3.54 and 2 at 3.86 Å) and 2 Pt at 3.85 Å", "Sb1": "3 Pt (2 at 2.64 and 1 at 2.77 Å) and 6 Sr (3 at 3.48 and 3 at 3.57 Å)", "Sb2": "1 Pt at 2.64 Å, 2 Sb at 2.99 Å and 6 Sr (4 at 3.39, 1 at 3.42 and 1 at 3.66 Å)"}, "lowest_mixture_of_other_formulas": [{"formula": "SrPtSb", "space_group": "I4_1md", "share_of_atoms": 0.444, "formation_energy_eV_per_atom": -1.065, "structure_is_from": "Alexandria"}, {"formula": "Sr5Sb4", "space_group": "Cmce", "share_of_atoms": 0.333, "formation_energy_eV_per_atom": -1.254, "structure_is_by_analogy": true}, {"formula": "PtSb2", "space_group": "Pa-3", "share_of_atoms": 0.222, "formation_energy_eV_per_atom": -0.53, "structure_is_from": "the Materials Project"}], "energy_above_that_mixture_meV_per_atom": 97}, "notes_on_the_results": {"notes": ["No lower state came from starting with parallel or opposed spins."], "on_the_method": {"known_error": "On compounds with a large volume per atom in our tests, it missed measured formation enthalpies by 0.06 eV per atom and volumes by 1.7% on average. Its competing phases and elements may have used any of our builds. Put on one zero, their energies agreed within 0.13 meV per atom in nine of ten, but about one magnetic run in fifty ended in another state."}}, "run_times": {"relaxation_and_ground_state": ["The learned potential PET-MAD, first guess at the structure, which DFT may not use (9 atoms): 13 s on 4 vCPUs (AMD EPYC).", "Our DFT code, r²SCAN+rVV10 single point, 3 runs (9 atoms): from 12 s (36 k-points, spin-polarised) to 14 s (144 k-points, light settings) on 4 vCPUs (AMD EPYC), summing to 38 s.", "Our DFT code, r²SCAN+rVV10 single point, 8 runs: from 8 s (9 atoms, 120 k-points, spin-polarised, light settings) to 16 s (18 atoms, 72 k-points, spin-polarised, light settings) on 16 vCPUs, summing to 95 s.", "Our DFT code, r²SCAN+rVV10 relaxation (9 atoms, 180 k-points, 7 steps): 18 s on 16 vCPUs (AMD EPYC).", "Our DFT code, r²SCAN+rVV10 single point with band energies (9 atoms, 192 k-points, bands at 290 k-points): 18 s on 16 vCPUs (AMD EPYC).", "Our DFT code, r²SCAN+rVV10 single point with density of states (9 atoms, 100 k-points, 800-point k-mesh for the density of states): 18 s on 16 vCPUs (AMD EPYC).", "Our DFT code, r²SCAN+rVV10+SOC single point with density of states (9 atoms, 100 k-points, 800-point k-mesh for the density of states): 42 s on 16 vCPUs (AMD EPYC).", "Together these used 54 vCPU-minutes."]}}